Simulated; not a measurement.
{"formula": "Y2Pt3GaSi4", "space_group": "P-4m2", "property": "optical response and colour of a metal", "method": {"name": "r²SCAN", "program": "dft", "known_error": "In our tests on 21 metals, its reflectance near 633 nm missed the measured one by 4 percentage points in the median, but by 19 to 28 in copper, TiN and AuAl₂, and in an earlier test by 38 in VN."}, "notes": ["The spectrum is that of independent particles, without local fields or spin–orbit coupling. The free electrons' damping isn't calculated, but taken as 0.1 eV. The transitions between bands are smeared by 0.1 eV, and their lifetimes, which would smooth peaks and dips, are left out.", "A reflectance is a flat surface's at normal incidence, and the colour is that of its mirror reflection in daylight. They and ε are means over polarisations. The film is free-standing and has that mean ε, and the sunlight is AM1.5G. The sphere is far smaller than the wavelength, and a value for a range is a mean over photon energy. The dip is the lowest clear local minimum from 390 to 750 nm, and its place is only rough.", "The lowest plasmon is taken as the first energy at which ε₁ rises through zero with an ε₂ under 2, or under 5 if that zero is sharp. The strongest peak of energy loss can lie far higher. Over 8 eV ε₁ often grazes zero, so the plasmon can be many eV wide, and another zero could have counted. Its energy hasn't been tested against measurement."], "structure": {"cell": {"a": 4.124, "c": 10.124}, "sites": [["Y", "2g", 0, 0.5, 0.2519], ["Pt", "1a", 0, 0, 0], ["Pt", "2g", 0, 0.5, 0.6247], ["Ga", "1b", 0.5, 0.5, 0], ["Si", "1c", 0.5, 0.5, 0.5], ["Si", "1d", 0, 0, 0.5], ["Si", "2g", 0, 0.5, 0.8586]], "relaxed_in": "r²SCAN", "starting_structure": "a calculated one from the Alexandria database"}, "values": {"unscreened_plasma_energy_of_free_electrons_eV": 4.91, "least_unscreened_plasma_energy_over_polarisations_eV": 2.76, "polarisation_of_plasmon_and_onset": "across c", "lowest_plasmon_eV": 17.46, "interband_onset_eV": null, "reflectance_percent": {"450 nm": 47, "550 nm": 44, "633 nm": 48, "650 nm": 48}, "permittivity_at_633_nm": {"ε1": 3.5, "ε2": 16}, "dip_in_reflectance": {"wavelength_nm": 540, "reflectance_percent": 43}, "interband_ε2": {"0.5 eV": 48, "0.75 eV": 31, "1 eV": 20, "1.25 eV": 15, "1.5 eV": 14, "2 eV": 16, "3 eV": 15, "5 eV": 8.3}, "colour_CIELAB": {"L*": 73, "a*": 3, "b*": -2, "C*": 4}, "sunlight_absorbed_by_an_opaque_piece_percent": 45, "daylight_through_a_10_nm_film_percent": 29, "width_of_hyperbolic_range_eV": 0.0, "absorption_of_a_small_sphere_in_water_um2_per_um3": {"400 to 700 nm": 15, "700 to 1350 nm": 7.6}, "mean_interband_ε2_from_800_to_2500_nm": 24}, "ground_state": {"method": "r²SCAN", "program": "dft", "energy_above_hull_meV_per_atom": 0, "magnetic_order": "none"}, "notes_on_the_results": {"notes": ["The free electrons' plasma energy is 4.91 eV (5.7 across c and 2.8 along c). The plasmon is given for light polarised across c, where the crystal conducts best. That polarisation's ε₁ first rises through zero at 1.86 eV, but with an ε₂ of 14 that is too damped to count as a plasmon. The lowest zero that is sharp, or has little loss, is the plasmon at 17.46 eV.", "For light polarised across c, the ε₂ of the transitions between bands is already over 1 at 0.3 eV, the lowest energy that is looked at, so no onset is given. A clear window, in which it stays under 1 just above the plasmon, is looked for only where the plasmon lies under 5 eV.", "At 633 nm, depending on the polarisation, it reflects 46% across c and 51% along c, a contrast of 4 points by the unrounded values.", "The absorption of a small sphere of it in water has no strong, clear peak between 0.5 and 5 eV, but rises to 57 μm² per μm³ by 5 eV. The sphere's plasmon needs ε₁ near −3.5 and a small ε₂.", "From 5.26 eV to 5.84 eV, ε₁ is negative for one polarisation and positive for another, and that is the widest of several such stretches. But to count as hyperbolic it has to be larger in size than ε₂ in both, and no such range is 0.05 eV wide. Within that stretch it comes nearest at 5.60 eV, where ε is 0.56 + 7.4i across c and −0.93 + 7.8i along c."]}, "run_times": {"this_property": ["r²SCAN single point with independent-particle optics (10 atoms, 384 k-points, 192-point k-mesh for the optics, 131 bands, k·p interpolation between the k-points): 72 s on 4 vCPUs (AMD EPYC)."]}}